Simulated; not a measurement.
{"formula": "Ag2HfF6", "space_group": "C2/c", "property": "refractive index and optical absorption", "method": {"name": "r²SCAN by independent particles, moved to HSE06's gap, without excitons, local fields, phonons or spin–orbit coupling", "program": "dft", "known_error": "In our tests on 54 crystals with direct gaps over 1.2 eV, it missed the refractive index measured below the gap by 3% on average, while Abbe numbers were about a quarter too high, and absorption near the edge was often only half the measured."}, "notes": ["The onsets rest on HSE06's gap, which is too narrow in such halides, and leave out excitons, which lower a real edge and so take back part of that error. In our tests on five, that gap lay from 1.5 eV under the measured edge of absorption to 0.3 above it.", "The remaining notes are on the crystal's structure and ground state.", "r²SCAN puts Cu's and Ag's filled d levels too high, so such a compound's gap is typically 1 to 2 eV too narrow, and can close."], "caution": "Some of these results are doubtful; see the notes after them.", "structure": {"cell": {"a": 6.391, "b": 10.984, "c": 6.691, "beta": 94.26}, "sites": [["Ag", "8f", 0.0076, 0.1602, 0.01], ["Hf", "4e", 0, 0.5505, 0.25], ["F", "8f", 0.0389, 0.3976, 0.0542], ["F", "8f", 0.1942, 0.2981, 0.7278], ["F", "8f", 0.2002, 0.0099, 0.6814]], "relaxed_in": "r²SCAN", "starting_structure": "a guess, made by putting other elements into another crystal's structure, and relaxing or resizing it with learned potentials"}, "values": {"refractive_index_at_long_wavelengths": 1.67, "electronic_permittivity": 2.78, "refractive_index_at_589_nm": 1.68, "refractive_index_at_589_nm_by_polarisation": {"at 31° from c": 1.67, "along b": 1.68, "at 36° from a": 1.7}, "birefringence_at_long_wavelengths": 0.023, "birefringence_at_589_nm": 0.025, "abbe_number": 61, "onset_of_direct_absorption_at_1_per_μm_eV": 4.97, "onset_above_band_gap_eV": 0.81, "onset_of_direct_absorption_at_10_per_μm_eV": 6.9, "direct_absorption_at_589_nm_per_μm": 0, "efficiency_of_an_ideal_solar_cell_0.5_μm_thick_by_direct_absorption_percent": 0.0}, "ground_state": {"method": "r²SCAN", "program": "dft", "energy_above_hull_meV_per_atom": 0, "magnetic_order": "none"}, "notes_on_the_results": {"notes": ["Every transition is moved up by 1.53 eV, which makes the least direct gap 4.21 eV, as in HSE06. The band gap in HSE06 is 4.16 eV, and without phonons nothing is absorbed between the two.", "The transition across r²SCAN's least direct gap, at Γ, is forbidden or nearly so: its Kane energy 2|p|²/m is under 0.01 eV. The first transition at that point whose mean Kane energy is 1 eV or more lies 2.81 eV higher.", "Direct absorption that is under 1 per μm, but can still matter in a thick piece, begins at the least direct gap of 4.21 eV.", "Some polarisation reaches 1 per μm at 4.87 eV, and at 5.02 eV all of them do, a spread of 0.15 eV. The first polarisation lies at 42° from a and the last at 29° from c, 81° apart.", "Spin–orbit coupling, which is left out, narrows the least direct gap by 0.09 eV, and may move the onsets by as much.", "The remaining notes are on the crystal's structure and ground state.", "Learned potentials relaxed some other structures of this formula and put them higher, and DFT didn't calculate them, so one may still be lower."]}, "run_times": {"this_property": ["HSE06 single point with band energies (18 atoms, 45 k-points, bands at 8 k-points): 31 s on 16 vCPUs (AMD EPYC).", "r²SCAN single point with independent-particle optics (18 atoms, 81 k-points, 168 bands, k·p interpolation between the k-points): 1.7 min on 4 vCPUs (AMD EPYC).", "r²SCAN single point with independent-particle optics (18 atoms, 81 k-points, 1 k-point for the optics, 38 empty bands): 38 s on 4 vCPUs (Intel Xeon).", "Together these used 17 vCPU-minutes."]}}